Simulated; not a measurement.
{"title": "A matched pair for the selective deposition of Mo: Mo(CO)₆, with triazole as the inhibitor, on Mo(110) and on Si₃N₄", "precursor": "Mo(CO)₆ [hexacarbonylmolybdenum]", "inhibitor": "triazole [1,2,4-triazole]", "co-reactant": "H₂ [hydrogen]", "series": ["Selective deposition: Mo(CO)₆ [hexacarbonylmolybdenum], after each inhibitor, on two surfaces. The first is bare Mo(110), and the second is amorphous Si₃N₄ with 4.3 NH₂ and 4.3 NH per nm²"], "method": "Plane-wave PAW DFT, on periodic slabs. Learned potentials quenched any glass and proposed the poses and paths, and r²SCAN+rVV10 refined the lowest, so it gives the structures, bond lengths and charges. The other functionals' energies are single points on those structures, with hybrids only where the slab has a gap. A lower pose or path may exist, and only a few sorts of first reaction were searched. On a layer those were up to three sorts at what is left of the surface, and one attack on the inhibitor.", "known_errors": "Such calculations failed our test of whether they predict a measured selectivity. A kinetic rule, which we fixed beforehand, turned their energies into a call of growth on one surface, on the other, or with no selectivity. It was right for 22 of 50 published cases (44%), where always saying “no selectivity” is right for 25. Of the 25 selective cases it got 6 and had 3 backwards, and it called 9 of the other 25 selective. Where all the functionals agreed it was right for 19 of 38. On 24 further cases it got 11, as does that same guess. This tests the slabs, the energies and that rule together, and says nothing of any one energy's accuracy. The simpler comparisons of rates that are given here weren't tested themselves, and neither they nor the methods' agreement should be read as a forecast of whether or where a film grows. Each surface is one small, ideal patch, which is taken to stay as it is. A rate is that of the most reactive site that was found, however scarce, so a face with few such sites can seem as reactive as one with many. Steps, grain boundaries, dirt, later reactions, the precursor's decomposition in the gas and the growth of nuclei are left out, so a ratio of first steps' rates isn't a film's selectivity. This method's transition states missed our check against measurements: r²SCAN+rVV10 put 18 of 19, mostly of small molecules on silicon and metals, lower against the gas than experiments do, and was off by 0.38 eV on average (76% of their mean size, or 3.7 decades in a rate at 250 °C), and rev-vdW-DF2 by 0.30 eV (59%). A second check judged r²SCAN+rVV10's mean errors by pass marks that we fixed beforehand. Its measurements are mostly of small molecules, and its desorptions mostly of weakly bound ones, near 200 K. The 55 free-energy barriers to desorption from metals were 22% off, mostly too high, which passes, but is no better than guessing one value for all (rev-vdW-DF2 was 30% off, mostly too low, and misses). Without Au and Ag r²SCAN+rVV10's error is 32%, which would miss. The 31 on bare oxides and graphite were 18% off, which passes (rev-vdW-DF2 was 29% off, and misses). The 20 prefactors of desorption were 1.5 decades off, mostly too high, which only just passes, but is no better than guessing one value for all. The 16 free-energy barriers to a first reaction on metals were 26% off, mostly too low, which misses (rev-vdW-DF2 was 26% off, mostly too low, and misses). The 14 free-energy barriers to a layer's decomposition on metals were 51% off, mostly too high, which misses, and is no better than guessing one value for all (rev-vdW-DF2 was 50% off, and misses). The worst was four times too high, in a perfect layer that left its fragments no free site, and 3 more layers gave no value. The 10 chances that a precursor reacts at a collision were 4.2 decades off, too high in 8, which misses, and is no better than guessing one value for all (rev-vdW-DF2 was 4.0 decades off, too high in 8, and misses). About half of those references are our estimates from the dose that saturates a face, whereas the calculation is for its best site. The 12 chances that H₂ or CH₄ reacts at a collision with a metal were 1.6 decades off, too high in 12, which passes (rev-vdW-DF2 was 1.0 decades off, too high in 10, and passes). The 43 full layers' densities were 27% off, which misses. On metals the outcome was right for 42 of 43 molecules that react on heating, and 18 of 27 that leave whole, which misses. Another 5 of its slowest cases hadn't ended. No rate was checked for a precursor of Mo, Ru or Hf, on a native oxide, or for any precursor on a layer. The Si₃N₄ slab isn't in its lowest form. The values here count from the slab as it was prepared, unless they say otherwise.", "definitions": "Energies are electronic ones, in eV, with no zero-point term. A binding energy, a top and a reaction energy count from the surface and the molecule apart, and are negative where they lie lower. A reaction's top is its highest saddle, or what stands in for one, and its products may lie higher still. Its barrier is that top above the whole molecule's bound state, as it's given. No barrier was searched between that state and the gas or a path's start, so the desorption barrier is taken as the binding's size. A reaction's values are those of the site where its path was followed, and its product may lie lower at another. A table of the fastest reaction's rates takes each method's own fastest at each temperature. But on a layer each reaction's way in from the gas was followed too, and gives the top where it's the harder step. A layer's loss counts from the intact layer, with any co-reactant apart. It's that of one of the better-held molecules, so a weaker one may go sooner, and the last ones later. A method that has no value for it is given r²SCAN+rVV10's in the fates. Those and the uptakes are a freshly dosed layer's, before any co-reactant. A star marks what is bound to the surface, and ·H a molecule or ligand that has taken up a hydrogen.", "rates": {"about": "Rates are by transition-state theory, from each named method's energies on r²SCAN+rVV10's structures, with a value for each temperature. The spread is the range of the methods' logarithms. rev-vdW-DF2 and optB88-vdW are close kin, so their agreement shows little. Gases are ideal, with their translation, rigid rotation, symmetry number and spin. Calculated vibrations are r²SCAN+rVV10's harmonic ones, of the whole molecule and of the surface's light atoms that it engages. A small imaginary one counts as real, and any under 50 cm⁻¹ is raised to that. Estimated vibrations come from a rule of ours, which turns a gas's rigid motions into soft vibrations and is fitted to calculated ones, so their prefactors are only typical ones. On 919 calculated states, most of them outside that fit, it misses the free energy's thermal part by 12% on average (about 13-fold in a rate at 280 °C), and by far more with bulky ligands, so it's shifted to match a like calculated state where there is one. For a bulky precursor that is bonded or reacting on an insulator's layer, that shift instead comes from fits of ours to how tightly its structure is held, made on about 4,000 calculated states. With each face left out in turn, they miss those states' thermal part by 5% on average (about threefold in a rate at 250 °C). They're less sure in the most crowded states, and at a top that is no saddle. On a conductor's layer the same fits are used, and are less sure, since they were made on insulators. They're corrected there by half of their mean miss on the clean face, for that precursor or else for others. Every site is taken to cover 0.2 nm², to match the calculated one, to ignore its neighbours and to trap each molecule that strikes it while it's empty. Desorption follows from that by detailed balance. “At once” marks a constant over kT/h, about 10¹³ s⁻¹, where this theory fails and no spread is given. A reaction's rate is how fast an unreacted site is converted for good, if that were its only reaction. A product can fall back until its by-product leaves, or until a further step uses it up, which is assumed to take a second. Only the time that a site spends unreacted is counted, so a rate can exceed that step's. A reaction with no barrier, whose product lies below the bound molecule, is taken straight from the gas, with no wait as that molecule, so its rate is an upper limit. A layer's group that leaves as a molecule counts as lost only once it's in the gas. An H atom that splits off an arriving molecule on a metal is assumed not to return. The rate includes the wait for a molecule, so it can't exceed the collisions, and methods that all reach that limit may still differ on the barrier. Tunnelling, other conformers and a weakly bound molecule's free gliding are left out, so the spread isn't the whole error. These are single steps on an ideal face, and not rates of growth.", "celsius": [150, 250, 350], "pressures_Pa": {"precursor": 10, "inhibitor": 100, "co-reactant": 100}}, "surfaces": {"Mo(110)": {"is": "bare Mo(110)", "work_function_eV": {"r²SCAN+rVV10": 4.74}}, "Si₃N₄": {"is": "amorphous Si₃N₄ with 4.3 NH₂ and 4.3 NH per nm²", "note": "This is one patch of 1.2 nm² of one glass, whose sites differ from each other and from other patches'. Its top has tetrahedra that share an edge, which may be unusually reactive.", "slab's_band_edges_from_the_vacuum_eV": {"r²SCAN+rVV10": {"highest_filled": -4.53, "lowest_empty": -0.76}, "HSE06-D3(BJ)": {"highest_filled": -5.15, "lowest_empty": -0.75}}}}, "precursor_on_the_clean_surfaces": {"Mo(110)": {"cell": "1.12 nm², 64 atoms before the gas, 3×3 k-points and 540 eV", "doubts": ["Some of these results are doubtful; see the notes after them."], "whole_molecule": {"held_by": "9 bonds between its C and the face's Mo, 4 bonds between its Mo and the face's Mo and 5 bonds between its O and the face's Mo", "shortest_distances_Å": {"its C to the face's Mo": 2.02, "its Mo to the face's Mo": 2.69, "its O to the face's Mo": 2.12}, "its_most_stretched_bond": "Mo–C, by 22%", "bader_charge_of_the_bound_molecule_e": -3.18, "binding_energy_eV": {"r²SCAN+rVV10": -5.35, "rev-vdW-DF2": -4.77, "optB88-vdW": -4.51, "spread": "0.84 eV (16%)"}, "vibrations": "calculated", "desorption": {"log10_prefactor_per_second_at_250_C": 20.0, "log10_rate_constant_per_second": {"r²SCAN+rVV10": [-44.3, -32.0, -23.7], "rev-vdW-DF2": [-37.4, -26.4, -19.0], "optB88-vdW": [-34.3, -23.9, -16.9], "spread": [10.0, 8.1, 6.8]}}}, "fastest_reaction_by_r²SCAN+rVV10_at_250_C": {"equation": "Mo(CO)₆ → Mo(CO)₅* + CO*", "doubts": ["Some of these results are doubtful; see the notes after them."], "sort": "scission of its Mo–CO bond", "lengths_at_its_top_Å": {"Mo–C, parting": 2.7}, "bader_charge_of_the_gas's_atoms_at_its_end_e": -3.06, "barrier_eV": {"r²SCAN+rVV10": 0.04, "rev-vdW-DF2": 0.15, "optB88-vdW": 0.19, "spread": "0.15 eV"}, "top_eV": {"r²SCAN+rVV10": -5.31, "rev-vdW-DF2": -4.62, "optB88-vdW": -4.32, "spread": "0.99 eV (19%)"}, "reaction_energy_eV": {"r²SCAN+rVV10": -5.92, "rev-vdW-DF2": -5.3, "optB88-vdW": -5.03, "spread": "0.89 eV (15%)"}, "vibrations": "calculated", "log10_prefactor_per_second_at_250_C": 12.5, "notes_on_the_results": {"doubts": ["One of its bonds parts where no saddle was located, so its saddle is that of another stage.", "Its reaction energy is that of a lower form of the product, to which no way was calculated."]}}, "log10_rate_of_the_fastest_reaction_per_site_per_second": {"r²SCAN+rVV10": [4.2, 4.1, 4.1], "rev-vdW-DF2": [4.2, 4.1, 4.1], "optB88-vdW": [4.2, 4.1, 4.1], "spread": [0.0, 0.0, 0.0]}, "notes_on_the_results": {"doubts": ["The bound molecule has a bond far longer than in the gas (Mo–C, by 22%), so it's only loosely called whole."]}}, "Si₃N₄": {"cell": "1.16 nm², 105 atoms before the gas, 1×1 k-points and 540 eV", "whole_molecule": {"held_by": "1 hydrogen bond between its O and the face's H", "shortest_distances_Å": {"its O to the face's H": 2.25}, "bader_charge_of_the_bound_molecule_e": -0.04, "binding_energy_eV": {"r²SCAN+rVV10": -0.55, "rev-vdW-DF2": -0.41, "optB88-vdW": -0.62, "HSE06-D3(BJ)": -0.67, "ωB97M-V": -0.6, "spread": "0.26 eV (47%)"}, "vibrations": "calculated", "desorption": {"log10_prefactor_per_second_at_250_C": 16.8, "log10_rate_constant_per_second": {"r²SCAN+rVV10": [11.6, 12.6, "at once"], "rev-vdW-DF2": ["at once", "at once", "at once"], "optB88-vdW": [10.7, 11.9, 12.7], "HSE06-D3(BJ)": [10.1, 11.4, 12.3], "ωB97M-V": [10.9, 12.1, 12.8]}}}, "fastest_reaction_by_r²SCAN+rVV10_at_250_C": {"equation": "Mo(CO)₆ → Mo(CO)₅* + CO", "sort": "loss of its CO to the gas", "lengths_at_its_top_Å": {"Mo–C, parting": 2.66, "Mo–N, forming": 2.89}, "barrier_eV": {"r²SCAN+rVV10": 1.09, "rev-vdW-DF2": 1.07, "optB88-vdW": 1.05, "HSE06-D3(BJ)": 1.16, "ωB97M-V": 1.17, "spread": "0.12 eV (11%)"}, "top_eV": {"r²SCAN+rVV10": 0.54, "rev-vdW-DF2": 0.66, "optB88-vdW": 0.43, "HSE06-D3(BJ)": 0.49, "ωB97M-V": 0.57, "spread": "0.23 eV (43%)"}, "reaction_energy_with_the_by_product_in_the_gas_eV": {"r²SCAN+rVV10": -0.04, "rev-vdW-DF2": 0.04, "optB88-vdW": -0.15, "HSE06-D3(BJ)": -0.2, "ωB97M-V": -0.19, "spread": "0.24 eV"}, "desorption_barrier_of_the_by_product_eV": {"r²SCAN+rVV10": 0.32, "rev-vdW-DF2": 0.29, "optB88-vdW": 0.37, "HSE06-D3(BJ)": 0.35, "ωB97M-V": 0.32, "spread": "0.08 eV (25%)"}, "vibrations": "calculated", "log10_prefactor_per_second_at_250_C": 12.6}, "log10_rate_of_the_fastest_reaction_per_site_per_second": {"r²SCAN+rVV10": [-7.6, -6.2, -5.2], "rev-vdW-DF2": [-9.0, -7.4, -6.2], "optB88-vdW": [-6.2, -5.1, -4.3], "HSE06-D3(BJ)": [-6.9, -5.7, -4.8], "ωB97M-V": [-7.9, -6.4, -5.4], "spread": [2.8, 2.3, 1.9]}, "other_reactions": [{"equation": "Mo(CO)₆ → MoC₆O₆(NH₂)*, with what it took from the face in brackets", "doubts": ["Some of these results are doubtful; see the notes after them."], "r²SCAN+rVV10": {"reaction_energy_eV": -0.6}, "notes_on_the_results": {"doubts": ["Its reaction energy is that of a lower form of the product, to which no way was calculated."]}}]}}, "inhibitor_on_the_clean_surfaces": {"Mo(110)": {"cell": "1.12 nm², 64 atoms before the gas, 3×3 k-points and 510 eV", "whole_molecule": {"held_by": "3 bonds between its N and the face's Mo and 5 bonds between its C and the face's Mo", "shortest_distances_Å": {"its N to the face's Mo": 2.11, "its C to the face's Mo": 2.42}, "its_most_stretched_bond": "C–N, by 11%", "bader_charge_of_the_bound_molecule_e": -1.12, "binding_energy_eV": {"r²SCAN+rVV10": -2.39, "rev-vdW-DF2": -2.12, "optB88-vdW": -2.04, "spread": "0.35 eV (15%)"}, "vibrations": "calculated", "desorption": {"log10_prefactor_per_second_at_250_C": 18.5, "log10_rate_constant_per_second": {"r²SCAN+rVV10": [-9.9, -4.5, -0.8], "rev-vdW-DF2": [-6.7, -1.8, 1.4], "optB88-vdW": [-5.7, -1.0, 2.1], "spread": [4.2, 3.5, 2.9]}}}, "fastest_reaction_by_r²SCAN+rVV10_at_250_C": {"equation": "triazole → C₂H₃N₃*, with its ring open", "doubts": ["Some of these results are doubtful; see the notes after them."], "sort": "scission of its N–N bond", "lengths_at_its_top_Å": {"N–N, parting": 1.88}, "bader_charge_of_the_gas's_atoms_at_its_end_e": -1.88, "barrier_eV": {"r²SCAN+rVV10": 0.38, "rev-vdW-DF2": 0.29, "optB88-vdW": 0.28, "spread": "0.10 eV (26%)"}, "vibrations": "calculated", "log10_prefactor_per_second_at_250_C": 13.3, "notes_on_the_results": {"doubts": ["Its reaction energy is that of a lower form of the product, to which no way was calculated."]}}, "log10_rate_of_the_fastest_reaction_per_site_per_second": {"r²SCAN+rVV10": [5.5, 5.4, 5.4], "rev-vdW-DF2": [5.5, 5.4, 5.4], "optB88-vdW": [5.5, 5.4, 5.4], "spread": [0.0, 0.0, 0.0]}, "other_reactions": [{"equation": "triazole → C₂H₂N₃* + H*, by C–H scission", "doubts": ["Some of these results are doubtful; see the notes after them."], "notes_on_the_results": {"doubts": ["Its reaction energy is that of a lower form of the product, to which no way was calculated."]}}]}, "Si₃N₄": {"cell": "1.16 nm², 105 atoms before the gas, 1×1 k-points and 510 eV", "whole_molecule": {"held_by": "1 hydrogen bond between its H and the face's N and 2 hydrogen bonds between its N and the face's H", "shortest_distances_Å": {"its H to the face's N": 1.88, "its N to the face's H": 2.15}, "its_most_stretched_bond": "N–H, by 3%", "bader_charge_of_the_bound_molecule_e": -0.04, "binding_energy_eV": {"r²SCAN+rVV10": -1.09, "rev-vdW-DF2": -1.03, "optB88-vdW": -1.14, "HSE06-D3(BJ)": -1.12, "ωB97M-V": -1.11, "spread": "0.11 eV (10%)"}, "vibrations": "calculated", "desorption": {"log10_prefactor_per_second_at_250_C": 17.2, "log10_rate_constant_per_second": {"r²SCAN+rVV10": [5.4, 7.7, 9.2], "rev-vdW-DF2": [6.2, 8.3, 9.7], "optB88-vdW": [4.8, 7.2, 8.8], "HSE06-D3(BJ)": [5.0, 7.3, 8.9], "ωB97M-V": [5.1, 7.5, 9.0], "spread": [1.4, 1.1, 0.9]}}}, "fastest_reaction_by_r²SCAN+rVV10_at_250_C": {"equation": "NH₂* + triazole → C₂H₂N₃* + NH₃", "doubts": ["Some of these results are doubtful; see the notes after them."], "sort": "condensation of its N–H with the face's N–H group", "lengths_at_its_top_Å": {"N–H, parting": 2.97, "H–N, forming": 1.01, "Si–N, forming": 1.86}, "barrier_eV": {"r²SCAN+rVV10": 1.41, "rev-vdW-DF2": 1.33, "optB88-vdW": 1.35, "HSE06-D3(BJ)": 1.44, "ωB97M-V": 1.42, "spread": "0.11 eV (8%)"}, "desorption_barrier_of_the_by_product_eV": {"r²SCAN+rVV10": 0.46, "rev-vdW-DF2": 0.43, "optB88-vdW": 0.48, "HSE06-D3(BJ)": 0.46, "ωB97M-V": 0.48, "spread": "0.05 eV (11%)"}, "vibrations": "calculated", "log10_prefactor_per_second_at_250_C": 12.4, "notes_on_the_results": {"doubts": ["Another proposed path, which might be lower, came to nothing in DFT."]}}, "log10_rate_of_the_fastest_reaction_per_site_per_second": {"r²SCAN+rVV10": [-2.3, -3.6, -2.9], "rev-vdW-DF2": [-3.3, -3.3, -2.7], "optB88-vdW": [-2.2, -2.4, -2.0], "HSE06-D3(BJ)": [-2.9, -3.5, -2.9], "ωB97M-V": [-2.4, -3.4, -2.8], "spread": [1.1, 1.2, 0.9]}, "other_reactions": [{"equation": "triazole → C₂H₂N₃* + H*, by N–H scission, opening one of the face's Si–N bonds", "doubts": ["Some of these results are doubtful; see the notes after them."], "notes_on_the_results": {"doubts": ["At 250 °C its product mostly falls back.", "Its top has no imaginary vibration among the atoms that were moved, so it's very flat, or needs more of the face to move.", "A path with a saddle 0.12 eV lower was passed over, for its poorer product or its other stages."]}}]}}, "inhibitor_layers": {"Mo(110)": {"form": "a layer of C₂H₃N₃ from triazole, held by N–Mo and C–Mo bonds (triazole → C₂H₃N₃*)", "molecules_in_the_cell": 4, "molecules_per_nm2": 2.6, "height_Å": 2.8, "bonds_to_the_face": {"C–Mo": {"for_each_molecule": 3.2, "mean_Å": 2.44}, "N–Mo": {"for_each_molecule": 6.2, "mean_Å": 2.14}}, "share_of_the_face_hidden_from_above": 0.7, "widest_opening_from_above_Å": 2.4, "widest_opening_with_one_missing_Å": 5.6, "energy_of_adding_the_first_eV": {"r²SCAN+rVV10": -4.88, "rev-vdW-DF2": -4.53, "optB88-vdW": -4.46, "spread": "0.42 eV (9%)"}}, "Si₃N₄": {"form": "a layer of C₂H₂N₃ from triazole, held by N–Si bonds, in place of some of the face's NH₂ (triazole + NH₂* → C₂H₂N₃* + NH₃)", "molecules_in_the_cell": 4, "molecules_per_nm2": 3.4, "height_Å": 2.7, "bonds_to_the_face": {"N–Si": {"for_each_molecule": 1.0, "mean_Å": 1.78}}, "hydrogen_bonds": {"the face's N–H to its N": {"for_each_molecule": 1.2, "mean_Å": 2.07}}, "share_of_the_face_hidden_from_above": 0.63, "widest_opening_from_above_Å": 3.5, "widest_opening_with_one_missing_Å": 4.9, "face's_protons_left_in_the_cell": {"N–H": 7}, "energy_of_adding_the_first_eV": {"r²SCAN+rVV10": -0.5, "rev-vdW-DF2": -0.5, "optB88-vdW": -0.57, "HSE06-D3(BJ)": -0.56, "ωB97M-V": -0.54, "spread": "0.07 eV (14%)"}, "loss_by_heat": {"equation": "C₂H₂N₃* + H* → triazole", "doubts": ["Some of these results are doubtful; see the notes after them."], "top_eV": {"r²SCAN+rVV10": 1.73, "rev-vdW-DF2": 1.68, "optB88-vdW": 1.72, "HSE06-D3(BJ)": 1.77, "ωB97M-V": 1.8, "spread": "0.12 eV (7%)"}, "note": "In r²SCAN+rVV10 its top is crossed far faster than this, and the rate is set by the escape of what leaves.", "reaction_energy_with_the_by_product_adsorbed_eV": {"r²SCAN+rVV10": 1.72, "rev-vdW-DF2": 1.67, "optB88-vdW": 1.7, "HSE06-D3(BJ)": 1.74, "ωB97M-V": 1.73, "spread": "0.07 eV (4%)"}, "reaction_energy_with_the_by_product_in_the_gas_eV": {"r²SCAN+rVV10": 3.76, "rev-vdW-DF2": 3.52, "optB88-vdW": 3.67, "HSE06-D3(BJ)": 3.88, "ωB97M-V": 3.84, "spread": "0.36 eV (10%)"}, "vibrations": "calculated", "log10_rate_per_molecule_per_second": {"r²SCAN+rVV10": [-26.1, -17.7, -12.0], "rev-vdW-DF2": [-23.2, -15.4, -10.1], "optB88-vdW": [-24.9, -16.8, -11.3], "HSE06-D3(BJ)": [-27.4, -18.8, -13.0], "ωB97M-V": [-27.0, -18.4, -12.7], "spread": [4.2, 3.4, 2.9]}, "notes_on_the_results": {"doubts": ["A stretch of its way has no located saddle, and a higher one may lie there.", "The layer is crowded, in that its weakest molecule gains 0.5 eV less than a lone one in r²SCAN+rVV10. Any one molecule's loss can relieve that, so a fast loss may only thin the layer."]}}, "loss_by_H₂": {"equation": "C₂H₂N₃* + H₂ → triazole + H*", "doubts": ["Some of these results are doubtful; see the notes after them."], "top_eV": {"r²SCAN+rVV10": 3.04, "rev-vdW-DF2": 2.78, "optB88-vdW": 2.8, "HSE06-D3(BJ)": 3.08, "ωB97M-V": 3.21, "spread": "0.43 eV (14%)"}, "reaction_energy_with_the_by_product_in_the_gas_eV": {"r²SCAN+rVV10": 0.89, "rev-vdW-DF2": 0.81, "optB88-vdW": 0.95, "HSE06-D3(BJ)": 0.88, "ωB97M-V": 0.93, "spread": "0.14 eV (16%)"}, "vibrations": "calculated", "log10_rate_per_molecule_per_second": {"r²SCAN+rVV10": [-30.3, -23.5, -18.8], "rev-vdW-DF2": [-27.2, -21.0, -16.7], "optB88-vdW": [-27.5, -21.2, -16.9], "HSE06-D3(BJ)": [-30.8, -23.9, -19.2], "ωB97M-V": [-32.4, -25.1, -20.2], "spread": [5.2, 4.1, 3.5]}, "notes_on_the_results": {"doubts": ["The layer is crowded, in that its weakest molecule gains 0.5 eV less than a lone one in r²SCAN+rVV10. Any one molecule's loss can relieve that, so a fast loss may only thin the layer."]}}, "notes_on_the_results": {"doubts": ["By r²SCAN+rVV10 this form wouldn't be taken up in 100 s at 100 Pa and then stay for a second, between 100 and 300 °C, so the layer may not form."]}}}, "precursor_on_a_full_layer": {"Mo(110)": {"cell": "1.54 nm², with 120 atoms in the slab and its layer, 2×2 k-points and a cutoff of 540 eV", "whole_molecule": {"held_by": "no bond or hydrogen bond, going by distances", "shortest_distances_Å": {"its O to an inhibitor's H": 2.48}, "height_of_its_Mo_above_the_undisturbed_layer's_highest_heavy_atom_Å": 3.5, "bader_charge_of_the_bound_molecule_e": -0.06, "binding_energy_eV": {"r²SCAN+rVV10": -0.63, "rev-vdW-DF2": -0.49, "optB88-vdW": -0.68, "spread": "0.19 eV (30%)"}, "vibrations": "estimated", "desorption": {"log10_prefactor_per_second_at_250_C": 16.4, "log10_rate_constant_per_second": {"r²SCAN+rVV10": [10.2, 11.4, 12.2], "rev-vdW-DF2": [11.9, 12.8, "at once"], "optB88-vdW": [9.6, 10.9, 11.8], "spread": [2.3, 1.9, null]}}}, "fastest_reaction_by_r²SCAN+rVV10_at_250_C": {"doubts": ["Some of these results are doubtful; see the notes after them."], "sort": "scission of its Mo–CO bond", "reaction_energy_eV": {"r²SCAN+rVV10": -2.25, "rev-vdW-DF2": -1.81, "optB88-vdW": -1.66, "spread": "0.59 eV (26%)"}, "vibrations": "estimated", "log10_prefactor_per_second_at_250_C": 11.6, "notes_on_the_results": {"doubts": ["A constrained structure stands in for its transition state, so its rate is rough.", "Its top is a structure with the whole precursor held where its way in between the inhibitors was hardest in the learned potential. That top, and so the barrier, are those of getting in between the inhibitors, and not of the change in bonds.", "The search moved inhibitors by up to 2.0 Å across the face, and the energies include that. No barrier to those moves was calculated, so the layer may block more than this shows.", "Other bonds changed too, or an inhibitor was pushed up, and the energies include that."]}}}, "Si₃N₄": {"note": "These take the layer as given, though r²SCAN+rVV10 doesn't show it to stay at 150 or 250 or 350 °C.", "cell": "1.16 nm², with 121 atoms in the slab and its layer, 1×1 k-points and a cutoff of 540 eV", "whole_molecule": {"held_by": "no bond or hydrogen bond, going by distances", "shortest_distances_Å": {"its O to the face's Si": 3.15}, "height_of_its_Mo_above_the_undisturbed_layer's_highest_heavy_atom_Å": 1.5, "bader_charge_of_the_bound_molecule_e": -0.03, "binding_energy_eV": {"r²SCAN+rVV10": -0.66, "rev-vdW-DF2": -0.53, "optB88-vdW": -0.8, "HSE06-D3(BJ)": -0.68, "ωB97M-V": -0.75, "spread": "0.27 eV (41%)"}, "vibrations": "estimated", "desorption": {"log10_prefactor_per_second_at_250_C": 16.4, "log10_rate_constant_per_second": {"r²SCAN+rVV10": [9.9, 11.1, 12.0], "rev-vdW-DF2": [11.4, 12.4, 13.0], "optB88-vdW": [8.2, 9.8, 10.9], "HSE06-D3(BJ)": [9.6, 11.0, 11.8], "ωB97M-V": [8.8, 10.3, 11.3], "spread": [3.2, 2.6, 2.1]}}}, "fastest_reaction_by_r²SCAN+rVV10_at_250_C": {"equation": "[C₂H₂N₃]* + Mo(CO)₆ → [C₂H₂N₃]Mo(CO)₅* + CO, where the inhibitor's group is in square brackets", "sort": "an attack at a lone pair of the inhibitor's N", "lengths_at_its_top_Å": {"Mo–C, parting": 2.85, "Mo–N, forming": 2.85}, "reaction_energy_with_the_by_product_in_the_gas_eV": {"r²SCAN+rVV10": 0.15, "rev-vdW-DF2": 0.24, "optB88-vdW": 0.0, "HSE06-D3(BJ)": 0.08, "ωB97M-V": -0.03, "spread": "0.27 eV (180%)"}, "desorption_barrier_of_the_by_product_eV": {"r²SCAN+rVV10": 0.18, "rev-vdW-DF2": 0.16, "optB88-vdW": 0.23, "HSE06-D3(BJ)": 0.19, "ωB97M-V": 0.2, "spread": "0.07 eV (39%)"}, "vibrations": "calculated and estimated", "log10_prefactor_per_second_at_250_C": 13.0}, "other_reactions": [{"equation": "Mo(CO)₆ → Mo(CO)₅* + CO", "r²SCAN+rVV10": {"reaction_energy_with_the_by_product_in_the_gas_eV": 0.96}}, {"equation": "Mo(CO)₆ → MoC₆O₆(NH₂)*, with what it took from the face in brackets", "r²SCAN+rVV10": {"reaction_energy_eV": -0.41}}]}}, "precursor_on_a_layer_with_one_molecule_missing": {"Si₃N₄": {"note": "These take the layer as given, though r²SCAN+rVV10 doesn't show it to stay at 150 or 250 or 350 °C.", "cell": "1.16 nm², with 117 atoms in the slab and its layer, 1×1 k-points and a cutoff of 540 eV", "whole_molecule": {"held_by": "no bond or hydrogen bond, going by distances", "shortest_distances_Å": {"its O to the face's H": 2.37}, "height_of_its_Mo_above_the_undisturbed_layer's_highest_heavy_atom_Å": 1.2, "bader_charge_of_the_bound_molecule_e": -0.03, "binding_energy_eV": {"r²SCAN+rVV10": -0.72, "rev-vdW-DF2": -0.61, "optB88-vdW": -0.87, "HSE06-D3(BJ)": -0.78, "ωB97M-V": -0.79, "spread": "0.26 eV (36%)"}, "vibrations": "estimated", "desorption": {"log10_prefactor_per_second_at_250_C": 16.4, "log10_rate_constant_per_second": {"r²SCAN+rVV10": [9.2, 10.6, 11.5], "rev-vdW-DF2": [10.5, 11.6, 12.4], "optB88-vdW": [7.4, 9.1, 10.3], "HSE06-D3(BJ)": [8.5, 10.0, 11.0], "ωB97M-V": [8.3, 9.9, 10.9], "spread": [3.1, 2.5, 2.1]}}}, "fastest_reaction_by_r²SCAN+rVV10_at_250_C": {"equation": "[C₂H₂N₃]* + Mo(CO)₆ → [C₂H₂N₃]Mo(CO)₅* + CO, where the inhibitor's group is in square brackets", "sort": "an attack at a lone pair of the inhibitor's N", "lengths_at_its_top_Å": {"Mo–C, parting": 2.87, "Mo–N, forming": 2.94}, "barrier_eV": {"r²SCAN+rVV10": 1.33, "rev-vdW-DF2": 1.35, "optB88-vdW": 1.33, "HSE06-D3(BJ)": 1.39, "ωB97M-V": 1.27, "spread": "0.12 eV (9%)"}, "top_eV": {"r²SCAN+rVV10": 0.61, "rev-vdW-DF2": 0.74, "optB88-vdW": 0.45, "HSE06-D3(BJ)": 0.61, "ωB97M-V": 0.48, "spread": "0.29 eV (48%)"}, "reaction_energy_with_the_by_product_in_the_gas_eV": {"r²SCAN+rVV10": 0.05, "rev-vdW-DF2": 0.14, "optB88-vdW": -0.08, "HSE06-D3(BJ)": 0.01, "ωB97M-V": -0.12, "spread": "0.26 eV"}, "desorption_barrier_of_the_by_product_eV": {"r²SCAN+rVV10": 0.28, "rev-vdW-DF2": 0.26, "optB88-vdW": 0.35, "HSE06-D3(BJ)": 0.29, "ωB97M-V": 0.3, "spread": "0.09 eV (32%)"}, "vibrations": "calculated and estimated", "log10_prefactor_per_second_at_250_C": 12.9}, "log10_rate_of_the_fastest_reaction_per_site_per_second": {"r²SCAN+rVV10": [-7.7, -6.2, -5.1], "rev-vdW-DF2": [-9.3, -7.5, -6.2], "optB88-vdW": [-5.9, -4.7, -3.9], "HSE06-D3(BJ)": [-7.7, -6.2, -5.1], "ωB97M-V": [-6.2, -4.9, -4.1], "spread": [3.4, 2.8, 2.3]}, "other_reactions": [{"equation": "Mo(CO)₆ → Mo(CO)₅* + CO", "r²SCAN+rVV10": {"reaction_energy_with_the_by_product_in_the_gas_eV": 0.38}}, {"equation": "Mo(CO)₆ → MoC₆O₆(NH₂)*, with what it took from the face in brackets", "r²SCAN+rVV10": {"top_eV": 1.33, "reaction_energy_eV": -0.42}}]}}, "comparison": {"about": "These are calculated steps on ideal slabs, and no forecast of whether or where a film grows, even where the methods agree. A rule that we built on such steps called 22 of 50 published cases of selective deposition rightly (44%), where always saying “no selectivity” gets 25. What follows comes from the same states as the rates above. The precursor's uptake is how often an empty site gains it for at least a second. Where the bound molecule stays that long, every collision is assumed to count, less any that a calculated saddle before that state turns back. Otherwise it's the collisions times the chance of its likeliest reaction that leaves its central atom there. It has a range where a product can fall back or carry that atom off, or where the whole molecule, if it ignored its neighbours, would fill most sites but leaves within a second, as the further step that uses that state up takes a second or no time. Where r²SCAN+rVV10 has a by-product leave within that second, its calculated exit is the further step, and gives no range. By our own criterion the inhibitor stays where a lone molecule takes the layer's form within 100 s at 100 Pa, and then can't return to the gas within a second. A form that loses an H to a metal, or an acidic one to a bare metallic nitride's N or a metal's adsorbed O (whose hop to the metal is assumed), stays instead unless it's over 0.2 eV uphill in free energy, with that H adsorbed or gone as H₂ at 0.1 Pa, and always where we lack the H's energy. The layer is then taken to be complete, unless heat removes one of its molecules, or takes one over the top of a scission on a metal (other than a β hydrogen's), within a second, which may only thin it, and the precursor then has no rate. Nor has it where a form that wouldn't last crosses such a top, or loses one of two fragments other than H, sooner than it returns to the gas. Otherwise, where no form stays the surface is taken to be clean, though a few molecules may still break there, and where only another form does, whose layer wasn't calculated, the precursor has no rate. A layer is full by our own cut-off on what a further molecule gains, and a missing molecule's site is as it was before the inhibitor came. Further bonds, cross-links and reactions of a molecule's leftover ligands are left out, and only a few sorts of loss were searched. A form that has given off a by-product is assumed not to return, though on a hydroxylated oxide it might, by taking a neighbouring OH's proton.", "the_inhibitor's_fate": {"Mo(110)": {"note": "These leave out its decomposition, which has no calculated rate.", "r²SCAN+rVV10": ["stays unless it decomposes", "stays unless it decomposes", "stays unless it decomposes"], "rev-vdW-DF2": ["stays unless it decomposes", "stays unless it decomposes", "stays unless it decomposes"], "optB88-vdW": ["stays unless it decomposes", "stays unless it decomposes", "stays unless it decomposes"]}, "Si₃N₄": {"r²SCAN+rVV10": ["reacts too slowly to stay", "reacts too slowly to stay", "reacts too slowly to stay"], "rev-vdW-DF2": ["reacts too slowly to stay", "reacts too slowly to stay", "reacts too slowly to stay"], "optB88-vdW": ["reacts too slowly to stay", "reacts too slowly to stay", "stays"], "HSE06-D3(BJ)": ["reacts too slowly to stay", "reacts too slowly to stay", "reacts too slowly to stay"], "ωB97M-V": ["reacts too slowly to stay", "reacts too slowly to stay", "reacts too slowly to stay"]}}, "log10_of_the_precursor's_uptake_on_Mo(110)_over_that_on_Si₃N₄": {"without the inhibitor": {"r²SCAN+rVV10": [11.8, 10.3, 9.3], "rev-vdW-DF2": [13.2, 11.5, 10.3], "optB88-vdW": [10.4, 9.2, 8.4], "spread": [2.8, 2.3, 1.9]}}, "at_250_C": {"the inhibitor": "By r²SCAN+rVV10, on Mo(110) the inhibitor stays unless it decomposes, and on Si₃N₄ it reacts too slowly to stay. On Mo(110) one more molecule would still lower the free energy, by about 1.0 eV, so a real layer is probably denser, and may block better. On Mo(110) no rate is given for the layer's loss by heat or H₂. On Si₃N₄ the inhibitor would react in about 10^3.6 s, so a longer dose or a slightly lower barrier would leave some of it. The film's own surface is like Mo(110), so in this model further doses of the inhibitor would fare on the film as they do there.", "without the inhibitor": "By r²SCAN+rVV10, on Mo(110) the precursor binds by 5.4 eV and stays, and is assumed to be taken up at every collision, which is an upper limit, as any barrier on its way in is left out. On Mo(110) its bound state already has a bond far longer than in the gas, and so is partly reacted. On Si₃N₄ the precursor is taken up by reacting (Mo(CO)₆ → Mo(CO)₅* + CO), at about 10^-6 s⁻¹. Its calculated uptake is at least tenfold faster on Mo(110) by all 3 methods."}}, "run_times": {"about": "Measured hours of all the calculations that this pair draws on, most of which other records share. A card is a GPU.", "programs": ["dft", "dft", "PET-MAD-S 1.6.0", "simple-dftd3 1.7"], "r²SCAN+rVV10": {"core_hours": 846.48}, "rev-vdW-DF2": {"core_hours": 99.14}, "optB88-vdW": {"core_hours": 101.41}, "HSE06-D3(BJ)": {"core_hours": 47.36, "card_hours": 0.05}, "ωB97M-V": {"core_hours": 147.71, "card_hours": 0.09}, "searches, and other runs": {"core_hours": 452.8, "card_hours": 0.3}}}